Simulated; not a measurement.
{"formula": "NbO", "space_group": "Pm-3m", "property": "core-level shift in X-ray photoemission", "of": {"line": "Nb 3d", "reference": "niobium, in space group 229"}, "method": {"name": "r²SCAN without spin–orbit coupling, with a core electron lifted to the Fermi level on one atom in a supercell of 48 atoms, and the valence electrons relaxed (ΔSCF). Our own script subtracts the reference crystal's result", "program": "VASP 6.6.1", "known_error": "In our tests on 43 lines of metals it missed the measured shifts by 0.3 eV on average, and Pd's and Pt's in intermetallics were about 0.6 too high."}, "notes": ["A positive shift is a higher binding energy than the reference's. The initial-state part is from the level's depth in the ground state, and the screening part is positive where the hole is screened less well than in the reference. Satellites, vibrations and surfaces are left out.", "The level's depth is from the crystal's own cell, and the screening part from two runs of the supercell with the same settings, with the hole and without. There the hole's atom is a species of its own, and the others may have softer PAW files.", "The reference was calculated at its measured structure."], "structure": {"cell": {"a": 4.217}, "sites": [["Nb", "3c", 0, 0.5, 0.5], ["O", "3d", 0.5, 0, 0]], "relaxed_in": "r²SCAN", "starting_structure": "a measured one from the Crystallography Open Database"}, "values": {"binding_energy_from_the_fermi_level_eV": 204.01, "binding_energy_shift_eV": 1.71, "initial_state_part_eV": 1.91, "screening_part_eV": -0.19, "counted_from": "the Fermi level", "reference_counted_from": "the Fermi level"}, "ground_state": {"method": "r²SCAN", "program": "our DFT code", "energy_above_hull_meV_per_atom": 0, "magnetic_order": "none"}, "run_times": {"this_property": ["VASP, r²SCAN ground state with its core levels, 2 runs: 19 s (1 atom, 23×23×23 k-mesh) and 24 s (6 atoms, 1,372 k-points) on 16 vCPUs.", "VASP, r²SCAN ΔSCF core-level binding energy from a ground state and a core-hole run, 2 runs: 7.2 min (27 atoms, 4×4×4 k-mesh) and 9.6 min (48 atoms, 54 k-points) on 16 vCPUs (AMD EPYC).", "Together these used 4.7 vCPU-hours.", "Its runs, timed or not, include those on its reference."]}}